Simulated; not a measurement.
{"material": "P6₃/mmc Hf₂S(0001) on P6₃/mmc Ti₂AlC(0001)", "family": "joints between two conductors", "design": {"substrate": "Ti2AlC", "film": "Hf2S", "fit": 1}, "method": "One abrupt interface between two stoichiometric slabs in vacuum, at 0 K, with the film strained to the substrate. Indices are on the axes of each space group's standard setting. Each crystal was relaxed beforehand in r²SCAN+rVV10 in VASP. The learned potential PET-MAD ranked its faces and endings, and with D3 chose the arrangement, and but for magnetic metals and some other magnets set the film's thinning and inner displacements and each slab's far face, which DFT holds as they are. r²SCAN+rVV10 in our DFT code (PAW, 480 eV, dipole correction) relaxed up to 6 Å on each side of the interface, and the same atoms of each slab alone, for up to three pairs of endings. The values are those of the pair with the highest work of separation less the cost of its two cuts, which is the potential's less what the bare slabs gain in DFT.", "check_against_measurements": {"summary": "The works were compared with published values for 30 pairs. The 6 pairs of solid elements, whose values rest on estimated surface energies, were 0.27 J/m² off (root mean square), but the 24 of a metal on a carbide, nitride or boride, mostly measured as liquid drops and then raised by 28% (the median by which the solid metals' calculated surface energies exceed their liquids' measured surface tensions), were 1.3 J/m² too high on average, and their differences hardly beat predicting none (1.15 against 1.26 J/m²). The work functions of 41 faces, nearly all of elements, were 0.31 eV off, and 0.11 eV too low on average. Works between other compounds, and the distance, are unchecked. About a fifth of the library was added after this comparison: most of its magnets, ordered alloys and semimetals, every crystal of over 24 atoms, and those with Pr, Nd or a noble gas.", "properties": {"work of separation": {"bar": "missed, with an error in a change of 1.18 J/m², against a bar of 0.45 and 1.44 for predicting no change", "least_change_taken_as_resolved": "1.45 J/m²"}, "contact potential": {"bar": "missed, with an error in a change of 0.41 eV, against a bar of 0.30 and 0.82 for predicting no change", "least_change_taken_as_resolved": "0.45 eV"}}}, "warnings": ["Nothing tests how far the two crystals would react in time, or whether this interface could be grown. Other faces, endings or oxygen contents can give very different values."], "substrate": {"formula": "Ti2AlC", "space_group": "P6_3/mmc", "lattice_lengths_A": [3.052, 3.052, 13.682], "face": "(0001)", "cells_in_the_ending": 1, "outer_planes_before_relaxing": "Ti, C at 1.1 Å, Ti at 2.3 Å", "on_the_relaxed_bare_face": "each element's outermost atom lies at a depth of 0.0 Å for Ti, 1.1 Å for C and 4.6 Å for Al", "bare_work_function_eV": 4.82}, "film": {"formula": "Hf2S", "space_group": "P6_3/mmc", "lattice_lengths_A": [3.366, 3.366, 11.71], "face": "(0001)", "cells_in_the_ending": 1, "outer_planes_before_relaxing": "Hf, Hf at 2.3 Å", "on_the_relaxed_bare_face": "each element's outermost atom lies at a depth of 0.0 Å for Hf and 4.0 Å for S", "note": "The lattice lengths are the unstrained crystal's, and the bare levels the strained film's.", "bare_work_function_eV": 4.38}, "fit": "7 cells of Hf₂S(0001) on 9 of Ti₂AlC(0001), with [41-50] along [11-20], in 72.6 Å² and 114 atoms; the film is strained by +2.8% and +2.8% in the plane and −2.0% along its normal", "values": {"work_of_separation_J_per_m2": 3.88, "shortest_distance_across_A": 2.83, "contact_potential_eV": -0.44}, "standard_errors": {}, "definitions": {"work_of_separation_J_per_m2": "The energy to part the interface into two relaxed slabs, with the film still strained.", "shortest_distance_across_A": "The shortest distance between an atom of the substrate and one of the film.", "contact_potential_eV": "The film's work function less the substrate's, on the bare faces that join."}, "search": ["the learned potential PET-MAD, with D3's dispersion, relaxed 64 placings of 4 pairs of endings, and has a work of separation of 4.06 J/m² for this one", "Ti₂AlC ends, before relaxing and in one cell of its face, in Ti, C at 1.1 Å, Ti at 2.3 Å", "Hf₂S ends, before relaxing and in one cell of its face, in Hf, Hf at 2.3 Å"], "other_endings": ["in the same DFT with Hf₂S ending in S, Hf at 1.8 Å, which ranks 0.34 J/m² behind: contact potential +1.11 eV and work of separation 3.53 J/m², with a bare work function of 5.93 eV for Hf₂S and S–Ti nearest across (its joined cell's furthest atom, of S, moved 0.28 Å)", "in the same DFT with Ti₂AlC ending in Al, Ti at 2.3 Å, which ranks 0.34 J/m² behind: contact potential +0.11 eV and work of separation 3.57 J/m², with a bare work function of 4.27 eV for Ti₂AlC and Hf–Al nearest across (its joined cell's furthest atom, of Al, moved 1.13 Å)"], "bonding": "shortest distance across 2.83 Å (Hf–Ti, the film's atom first); contacts within 1.17 times their covalent radii and 0.7 Å of both atoms' shortest: Hf–Ti 20.7 per nm² at 2.83–3.57 Å", "structure": {"cell_A": [[9.156, 0.0, 0.0], [-4.578, 7.929, 0.0], [0.0, 0.0, 38.4]], "symbols": "Al Ti C Ti Al Ti C Ti Al Ti C Ti Al Ti C Ti Al Ti C Ti Al Ti C Ti Al Ti C Ti Al Ti C Ti Al Ti C Ti Al Ti C Ti Al Ti C Ti Al Ti C Ti Al Ti C Ti Al Ti C Ti Al Ti C Ti Al Ti C Ti Al Ti C Ti Al Ti C Ti S Hf Hf S Hf Hf S Hf Hf S Hf Hf S Hf Hf S Hf Hf S Hf Hf S Hf Hf S Hf Hf S Hf Hf S Hf Hf S Hf Hf S Hf Hf S Hf Hf", "substrate_atoms": 72, "positions_from_the_learned_potential_A": [[0.01, 1.76, 7.38], [1.53, 0.88, 9.61], [-4.58, 7.93, 10.78], [0.0, 1.76, 11.92], [1.53, 0.88, 14.17], [-0.01, 1.75, 16.44], [-4.56, 7.91, 17.57], [1.52, 0.86, 18.74], [-1.52, 4.4, 7.38], [0.0, 3.52, 9.61], [-1.52, 2.64, 10.78], [-1.52, 4.4, 11.92], [0.0, 3.52, 14.17], [-1.52, 4.4, 16.44], [-1.52, 2.64, 17.6], [-0.01, 3.57, 18.73], [-3.05, 7.05, 7.38], [-1.52, 6.17, 9.61], [-3.05, 5.29, 10.78], [-3.05, 7.05, 11.92], [-1.53, 6.17, 14.17], [-3.04, 7.04, 16.43], [-3.03, 5.26, 17.57], [-1.51, 6.17, 18.74], [3.06, 1.76, 7.38], [4.58, 0.88, 9.61], [-1.52, 7.93, 10.78], [3.05, 1.76, 11.92], [4.58, 0.88, 14.17], [3.04, 1.75, 16.43], [-1.52, 7.93, 17.57], [4.57, 0.89, 18.74], [1.53, 4.4, 7.38], [3.05, 3.52, 9.61], [1.53, 2.64, 10.78], [1.53, 4.4, 11.92], [3.05, 3.52, 14.17], [1.52, 4.4, 16.42], [1.5, 2.63, 17.57], [3.0, 3.52, 18.67], [0.01, 7.05, 7.38], [1.53, 6.17, 9.61], [0.0, 5.29, 10.78], [0.0, 7.05, 11.92], [1.53, 6.17, 14.17], [0.0, 7.06, 16.43], [0.01, 5.3, 17.57], [1.56, 6.22, 18.67], [6.11, 1.76, 7.38], [7.63, 0.88, 9.61], [1.53, 7.93, 10.78], [6.1, 1.76, 11.92], [7.63, 0.88, 14.17], [6.11, 1.77, 16.44], [6.12, 0.02, 17.57], [7.68, 0.87, 18.73], [4.58, 4.4, 7.38], [6.11, 3.52, 9.61], [4.58, 2.64, 10.78], [4.58, 4.4, 11.92], [6.1, 3.52, 14.17], [4.58, 4.39, 16.42], [4.56, 2.64, 17.58], [6.07, 3.49, 18.73], [3.06, 7.05, 7.38], [4.58, 6.17, 9.61], [3.05, 5.29, 10.78], [3.05, 7.05, 11.92], [4.58, 6.17, 14.17], [3.06, 7.05, 16.42], [3.05, 5.28, 17.56], [4.61, 6.11, 18.67], [2.41, 1.9, 31.02], [3.06, 0.01, 29.54], [1.1, 0.39, 27.15], [2.4, 1.9, 25.42], [1.1, 0.39, 23.71], [3.07, 0.01, 21.36], [8.29, 0.76, 31.02], [4.37, 6.81, 29.54], [2.41, 7.18, 27.15], [8.29, 0.76, 25.42], [2.4, 7.19, 23.71], [4.35, 6.9, 21.37], [-2.83, 6.43, 31.02], [-2.17, 4.54, 29.54], [5.02, 4.92, 27.15], [-2.83, 6.43, 25.42], [5.02, 4.92, 23.71], [-2.14, 4.54, 21.35], [0.44, 7.56, 31.02], [1.1, 5.67, 29.54], [-0.86, 6.05, 27.15], [0.45, 7.56, 25.42], [-0.86, 6.05, 23.71], [1.05, 5.62, 21.37], [3.06, 5.29, 31.02], [3.71, 3.41, 29.54], [1.75, 3.79, 27.15], [3.06, 5.3, 25.42], [1.75, 3.78, 23.71], [3.79, 3.38, 21.37], [5.68, 3.03, 31.02], [6.33, 1.14, 29.54], [4.37, 1.52, 27.15], [5.68, 3.03, 25.42], [4.37, 1.52, 23.72], [6.31, 1.17, 21.35], [-0.21, 4.16, 31.02], [0.44, 2.27, 29.54], [-1.52, 2.65, 27.15], [-0.21, 4.16, 25.42], [-1.52, 2.65, 23.72], [0.42, 2.25, 21.35]], "relaxed_positions_A": [[0.01, 1.76, 7.38], [1.53, 0.88, 9.61], [-4.58, 7.93, 10.78], [0.0, 1.76, 11.92], [1.53, 0.88, 14.17], [0.01, 1.75, 16.45], [-4.56, 7.92, 17.59], [1.52, 0.88, 18.77], [-1.52, 4.4, 7.38], [0.0, 3.52, 9.61], [-1.52, 2.64, 10.78], [-1.52, 4.4, 11.92], [0.0, 3.52, 14.17], [-1.51, 4.4, 16.45], [-1.52, 2.64, 17.58], [-0.01, 3.54, 18.74], [-3.05, 7.05, 7.38], [-1.52, 6.17, 9.61], [-3.05, 5.29, 10.78], [-3.05, 7.05, 11.92], [-1.53, 6.17, 14.17], [-3.03, 7.05, 16.45], [-3.04, 5.27, 17.6], [-1.52, 6.16, 18.77], [3.06, 1.76, 7.38], [4.58, 0.88, 9.61], [-1.52, 7.93, 10.78], [3.05, 1.76, 11.92], [4.58, 0.88, 14.17], [3.05, 1.74, 16.45], [-1.52, 7.92, 17.61], [4.59, 0.88, 18.77], [1.53, 4.4, 7.38], [3.05, 3.52, 9.61], [1.53, 2.64, 10.78], [1.53, 4.4, 11.92], [3.05, 3.52, 14.17], [1.53, 4.4, 16.44], [1.52, 2.63, 17.59], [3.03, 3.52, 18.69], [0.01, 7.05, 7.38], [1.53, 6.17, 9.61], [0.0, 5.29, 10.78], [0.0, 7.05, 11.92], [1.53, 6.17, 14.17], [-0.0, 7.05, 16.45], [0.01, 5.29, 17.59], [1.55, 6.19, 18.69], [6.11, 1.76, 7.38], [7.63, 0.88, 9.61], [1.53, 7.93, 10.78], [6.1, 1.76, 11.92], [7.63, 0.88, 14.17], [6.11, 1.76, 16.45], [6.12, 0.0, 17.59], [7.66, 0.88, 18.74], [4.58, 4.4, 7.38], [6.11, 3.52, 9.61], [4.58, 2.64, 10.78], [4.58, 4.4, 11.92], [6.1, 3.52, 14.17], [4.59, 4.39, 16.44], [4.58, 2.64, 17.59], [6.1, 3.48, 18.74], [3.06, 7.05, 7.38], [4.58, 6.17, 9.61], [3.05, 5.29, 10.78], [3.05, 7.05, 11.92], [4.58, 6.17, 14.17], [3.07, 7.05, 16.44], [3.06, 5.28, 17.57], [4.6, 6.13, 18.7], [2.4, 1.9, 31.07], [3.05, 0.02, 29.58], [1.09, 0.4, 27.19], [2.4, 1.91, 25.48], [1.11, 0.42, 23.74], [3.06, 0.02, 21.36], [8.28, 0.77, 31.07], [4.36, 6.82, 29.58], [2.4, 7.19, 27.19], [8.3, 0.78, 25.48], [2.41, 7.22, 23.76], [4.4, 6.81, 21.44], [-2.84, 6.44, 31.07], [-2.18, 4.55, 29.58], [5.01, 4.93, 27.19], [-2.84, 6.45, 25.47], [5.01, 4.9, 23.76], [-2.2, 4.47, 21.4], [0.43, 7.57, 31.07], [1.09, 5.68, 29.58], [-0.87, 6.06, 27.19], [0.43, 7.57, 25.48], [-0.9, 6.06, 23.74], [1.08, 5.74, 21.44], [3.05, 5.3, 31.07], [3.7, 3.42, 29.58], [1.74, 3.8, 27.19], [3.05, 5.31, 25.48], [1.72, 3.81, 23.76], [3.68, 3.37, 21.44], [5.67, 3.04, 31.07], [6.32, 1.15, 29.58], [4.36, 1.53, 27.19], [5.66, 3.03, 25.48], [4.37, 1.51, 23.74], [6.38, 1.2, 21.4], [-0.22, 4.17, 31.07], [0.43, 2.28, 29.58], [-1.53, 2.66, 27.19], [-0.22, 4.19, 25.48], [-1.53, 2.66, 23.78], [0.36, 2.33, 21.4]], "largest_force_eV_per_A": 0.049}, "run_times": ["structure search with the learned potential PET-MAD and D3 (114 atoms): 164 s on 16 vCPUs (AMD EPYC).", "r²SCAN+rVV10 relaxation of a slab in our DFT code, 7 runs (42 to 114 atoms): 40 to 355 s each on 16 vCPUs (AMD EPYC, Intel Xeon).", "r²SCAN+rVV10 single point of a slab in our DFT code, 7 runs (42 to 114 atoms): 24 to 493 s each on 16 vCPUs (AMD EPYC, Intel Xeon)."]}